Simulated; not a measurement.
{"formula": "NiRhCu2", "space_group": "P4mm", "property": "plasma frequency and Fermi velocity", "method": {"name": "r²SCAN", "program": "The DFT code and BoltzTraP2 26.3.1", "known_error": "In our tests on 28 metals, its plasma frequencies missed the measured ones by 13% in the median and were mostly too high, most of all in the magnets Fe and FeSn, at 1.7 and 2.6 times the measured."}, "notes": ["BoltzTraP2 interpolated the bands from 385 irreducible k-points. The sums over the Fermi surface are at 300 K, without spin–orbit coupling. The plasma frequency is Drude's, unscreened. All electrons are taken to have one mean free path λ, which isn't calculated. Correlations that make electrons heavier are left out.", "These are the figures of the magnetic order that is given, and can change much with that order.", "The remaining notes are on the crystal's structure and ground state.", "r²SCAN can give a metal moments that are too large, or that the real one lacks, and can choose the wrong order."], "caution": "The crystal's structure or ground state is in some doubt; see the notes after the results.", "structure": {"cell": {"a": 2.627, "c": 6.922}, "sites": [["Ni", "1a", 0, 0, 0], ["Rh", "1b", 0.5, 0.5, 0.2486], ["Cu", "1a", 0, 0, 0.5186], ["Cu", "1b", 0.5, 0.5, 0.7602]], "relaxed_in": "r²SCAN", "starting_structure": "a calculated one from the Alexandria database"}, "values": {"plasma_frequency_eV": 5.68, "rms_fermi_velocity_1e5_m_per_s": 5.07, "resistivity_times_mean_free_path_1e-16_ohm_m2": 9.28, "lowest_plasma_frequency_eV": 5.4, "highest_plasma_frequency_eV": 5.81, "resistivity_times_mean_free_path_along_best_axis_1e-16_ohm_m2": 8.23, "resistivity_times_mean_free_path_along_worst_axis_1e-16_ohm_m2": 12.5, "spin_polarisation_of_current_percent": 57}, "ground_state": {"method": "r²SCAN", "program": "dft", "energy_above_hull_meV_per_atom": 40, "magnetic_order": "ferromagnetic", "kind_of_order_is_decided_in_this_method": false}, "notes_on_the_results": {"notes": ["The plasma frequency is 5.81 eV in the ab plane and 5.40 along c, with a root mean square of 5.68.", "The resistivity times λ is 8.23 × 10⁻¹⁶ Ω m² in the ab plane and 12.5 along c, with a harmonic mean of 9.28.", "The mean plasma frequency is 5.03 eV for the majority spin and 2.63 eV for the minority spin, which add in squares. In these sums the two spins have 0.20 and 0.37 states per eV and atom, with root-mean-square velocities of 7.60 and 2.92 × 10⁵ m/s. With one relaxation time, the current's spin polarisation is 57%, in favour of the majority spin.", "The remaining notes are on the crystal's structure and ground state.", "The magnetic order is undecided, since the lowest states are too close to rank with confidence.", "The ground state leaves out spin–orbit coupling, which is strong on Rh, and can change or remove the moments, and with them the order and any gap."]}, "run_times": {"this_property": ["r²SCAN single point with band energies, 3 runs (4 atoms, 4,704 k-points, spin-polarised): from 18 s (bands at 385 k-points) to 28 s (bands at 320 k-points) on 16 vCPUs (AMD EPYC), summing to 67 s.", "BoltzTraP2, band interpolation and Boltzmann transport, 2 runs (4 atoms, 13 bands): 33 s (385 irreducible k-points) and 39 s (164 irreducible k-points) on 4 vCPUs (AMD EPYC).", "Together these used 23 vCPU-minutes."]}}